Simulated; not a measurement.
{"what": "Modifying a surface, as before an etch: added H, on bare W(110)", "coverage": "18 H atoms in the cell, which is 21.2 per nm², or 3/2 for each (1×1) cell of the unreconstructed face", "series": "The coverage changes, through 1, 3, 4, 6, 9, 12, 18 and 24 in the cell.", "method": "Plane-wave PAW DFT in our DFT code, with a smooth cutoff centred on 570 eV, a shifted 4×4 mesh, a dipole correction, and Gaussian smearing of 0.2 eV, extrapolated to zero. Slabs and gases were relaxed in r²SCAN+rVV10. RPBE and rev-vdW-DF2 are single points on the r²SCAN+rVV10 structures and lattice, and of those only rev-vdW-DF2 has dispersion. The cell keeps the untreated lattice, so a modified layer can be strained. Energies have no zero-point, thermal or spin–orbit terms, and none is a barrier. Each slab's energy had a search for lower electronic states, spin-polarised ones included. Each gas is the lowest of a few shapes, in each functional's own lowest spin, which needn't be the measured ground state.", "starting_surface": "W₆₀, over 84.8 Å². The slab was cut from the bulk crystal, with 5 atomic layers. The lowest 2 are held at the bulk's places.", "search": "Basin hopping with short anneals, on the learned potentials PET-MAD-XS and PET-MAD-S (1.6), which have no spin, tried 24,427 structures, with the added atoms on the surface, in its bonds and beneath it. The lowest structures with other added elements were also tried here, first on a learned potential. The surface's own atoms could move, but none was added or lost. A structure didn't count if a molecule had come off (but for a hydride that hydrogen bonds hold), if two like added atoms had bonded, if one lay among the held atoms, or if it stood over 6 Å above the starting top. DFT calculated 16 of them and relaxed 5, with PET-MAD-S choosing the optimiser's steps. DFT ranked them without spin, apart from the few that had a search for lower states. The lowest in this cell needn't be the real surface's form, nor one that it can reach.", "known_errors": "This kind's check against measurements passed for structures, and missed for energies and levels. In r²SCAN+rVV10, 25 bond lengths of adatoms on metals, Si and Ge were off by a mean 1.3% (0.03 Å), and the commonest site was right in all 30 layers, though for I on Ni(100) the lowest structure was a rebuilt one, and not the measured overlayer. It overbound H, O, Cl and I on metals by a mean 12% of the bond to the free atom (0.41 eV in 14 cases, against a mark of 8%), and by 28% in the four with a halogen. On those 14, rev-vdW-DF2 erred by 12% and RPBE by 5%. They take the lowest calculated coverage, which can be below the measured one. In r²SCAN+rVV10, eight changes of a work function, ionisation energy or electron affinity were off by a mean 38% (0.51 eV, against a mark of 25%), and 11 of 12 measured signs were right. The largest error was 87% (2.6 eV), for O on diamond, where the search found a rebuilt layer that the real surface needn't have. Against nine measured enthalpies of reactions among main-group gases, the bare electronic energies were off by a mean 2% (0.16 eV) in r²SCAN+rVV10, 8% in RPBE, 5% in rev-vdW-DF2 and 2% in HSE06. Against four of tungsten's fluorides, which also lack spin–orbit coupling, r²SCAN+rVV10 overbound by a mean 7% (0.9 eV). Removal energies haven't been checked against measurements, and aren't etch rates. They can jump by several eV between coverages, with how well the hole heals. Of about 1,600 whose remaining atoms another calculation also reached, a fifth were over 10% lower with the rest in its lowest known form. RPBE's removal energies can be far below the others'. In one test each on Si, TiN and HfO₂, relaxing the slabs in RPBE at its own volume raised them by 1, 5 and 19% (up to 0.65 eV), which closed under a fifth of that difference. A second search, twice as hard and from another seed, ended over 0.05 eV a cell above or below the first in 3 of 78 plain overlayers, and in 33 of 76 rebuilt layers. Those 33 differed by a median 3% of the mean reaction energy (0.04 eV), and four by over 10%. On the same structures and one k-point, VASP differed from our DFT code by a mean 0.7% in both 173 reaction energies (0.01 eV) and 100 removal energies (0.03 eV).", "lowest_structure_in_r²SCAN+rVV10": "The added atoms lie on the surface, and break none of its back bonds.", "reaction_energies_eV (negative is downhill)": [{"reaction": "1/2 H₂(g) → H(surface)", "mean_from_the_starting_surface": {"r²SCAN+rVV10": -0.61, "RPBE": -0.39, "rev-vdW-DF2": -0.52}, "methods_on_its_sign": "they agree", "mean_from_12_to_18_in_the_cell": {"r²SCAN+rVV10": -0.19, "RPBE": -0.01, "rev-vdW-DF2": -0.14}}, {"reaction": "H(g) → H(surface)", "mean_from_the_starting_surface": {"r²SCAN+rVV10": -2.95, "RPBE": -2.68, "rev-vdW-DF2": -2.95}, "methods_on_its_sign": "they agree"}], "taking_off_an_atom": {"about": "The energy to take one atom of the surface into the gas, alone or with ligands from within 5 Å. PET-MAD-S ranked up to 12 unlike atoms that have enough within that reach, mostly with only their own and the nearest others, and DFT relaxed what the easiest of those left behind. That had no further search, so each value is an upper bound on its reaction's energy in this cell. A lone atom was taken from a modified site. Bonds and moves are net changes, since a like atom can drop into the hole. Only these products were tried.", "from_this_surface": [{"leaves_as": "W(g)", "its_unpaired_electrons_in_r²SCAN+rVV10": 6, "energy_eV": {"r²SCAN+rVV10": 9.08, "RPBE": 8.15, "rev-vdW-DF2": 9.32}, "methods_on_the_sign": "they agree", "bonds_cut": {"W–W": 6, "W–H": 4}, "net_bonds_gained_by_the_rest": {"W–H": 2}, "atoms_tried": 3, "largest_move_of_the_rest_Å": 0.99}], "from_the_starting_surface": [{"leaves_as": "W(g)", "its_unpaired_electrons_in_r²SCAN+rVV10": 6, "energy_eV": {"r²SCAN+rVV10": 10.45, "RPBE": 9.5, "rev-vdW-DF2": 10.59}, "methods_on_the_sign": "they agree", "bonds_cut": {"W–W": 6}, "atoms_tried": 1, "largest_move_of_the_rest_Å": 0.06}]}, "the_modified_layer": {"about": "All in r²SCAN+rVV10, as means over each group. For the surface's own atoms, two numbers are the values before and after the modification. Bonds are judged by distance. A back bond joins two of the starting surface's atoms, other than H and terminal groups, and counts as broken once it's 25% longer or another atom has gone into it. ICOHP (more negative for a stronger covalent bond, and not a bond energy) and the bond order ICOBI come from our DFT code's own, still provisional projection, and compare only between bonds of the same elements. Bader's charges are left out where their basins are in doubt. Löwdin's depend on the projection, and show only trends.", "added_atoms": [{"atoms": "12 H, bonded to 2 W", "height_over_those_Å": 1.27, "Bader_charge_e": -0.38, "Löwdin_charge_e": -0.17, "H–W": {"length_Å": 1.888, "range_Å": [1.85, 1.92], "ICOHP_eV": -2.12, "ICOBI": 0.32}}, {"atoms": "6 H, bonded to 3 W", "height_over_those_Å": 1.01, "Bader_charge_e": -0.43, "Löwdin_charge_e": -0.14, "H–W": {"length_Å": 1.952, "range_Å": [1.89, 1.98], "ICOHP_eV": -1.72, "ICOBI": 0.23}}], "lowest_and_highest_added_atom_over_the_starting_top_Å": [1.04, 1.41], "mean_distance_to_the_nearest_like_added_atom_Å": {"H": 2.12}, "the_surface's_atoms": [{"atoms": "3 W, bonded to 2 H of the added atoms", "rise_Å": -0.1, "Bader_charge_e": [-0.07, 0.38], "change_of_Löwdin_charge_e": 0.2, "back_bonds_an_atom": {"before": 6.0, "kept": 6.0}, "kept_back_bonds": {"to": "W", "length_Å": [2.718, 2.695], "ICOHP_eV": [-2.59, -2.42], "ICOBI": [0.621, 0.548]}}, {"atoms": "9 W, bonded to 4 H of the added atoms", "rise_Å": 0.13, "Bader_charge_e": [-0.07, 0.6], "change_of_Löwdin_charge_e": 0.2, "back_bonds_an_atom": {"before": 6.0, "kept": 6.0}, "kept_back_bonds": {"to": "W", "length_Å": [2.717, 2.754], "ICOHP_eV": [-2.6, -2.15], "ICOBI": [0.621, 0.478]}}], "broken_back_bonds_in_the_cell": 0}, "levels_eV": {"work_function_before_and_after": {"r²SCAN+rVV10": [4.93, 4.83], "RPBE": [4.64, 4.61], "rev-vdW-DF2": [5.0, 4.92]}, "its_change": {"r²SCAN+rVV10": -0.1, "RPBE": -0.04, "rev-vdW-DF2": -0.08}}, "other_structures": {"others_that_r²SCAN+rVV10_relaxed_to_within_0.01_to_0.2_eV_a_cell": 3, "some_with_other_sites_or_bonds (which needn't be the next lowest)": [{"r²SCAN+rVV10_energy_above_this_one_eV_a_cell": 0.87, "added_atoms": "12 H bonded to 2 W; 5 H bonded to 3 W; 1 H bonded to 4 W, with at least one of those over 0.6 Å above it. Broken bonds of the surface's own: 0."}]}, "structure": {"about": "Relaxed in r²SCAN+rVV10, in Cartesian Å, and without its 36 deepest atoms.", "cell": [[10.485, 0.0, 0.0], [-3.813, 8.088, 0.0], [0.0, 0.0, 28.0]], "added": ["H 7.67 4.77 12.29", "H 2.90 7.47 12.29", "H 1.95 2.08 12.29", "H 6.63 1.97 12.29", "H 1.86 4.66 12.29", "H 0.02 1.17 12.29", "H -2.90 7.36 12.29", "H 5.74 3.86 12.29", "H 0.97 6.56 12.29", "H 2.84 0.18 12.29", "H 3.79 5.57 12.29", "H 8.56 2.88 12.29", "H 8.41 0.69 11.91", "H -1.12 6.09 11.91", "H 3.64 3.39 11.91", "H 4.94 0.65 11.91", "H 0.17 3.35 11.91", "H 5.89 6.05 11.91"], "others": ["W 7.15 3.37 11.08", "W 1.43 0.67 11.08", "W 2.38 6.07 11.08", "W 1.91 3.37 10.96", "W 6.67 0.67 10.96", "W -2.86 6.07 10.96", "W 0.00 7.41 10.96", "W -0.95 2.02 10.96", "W 4.77 4.72 10.96", "W 5.24 7.41 10.77", "W -0.48 4.72 10.77", "W 4.29 2.02 10.77", "W 3.81 6.74 8.72", "W 2.85 1.35 8.72", "W 5.72 2.70 8.72", "W 0.00 0.00 8.72", "W 8.57 4.04 8.72", "W 0.96 5.39 8.72", "W 8.09 1.38 8.71", "W 6.21 5.36 8.71", "W -1.44 6.77 8.71", "W 0.49 2.67 8.71", "W 1.44 8.06 8.71", "W 3.32 4.07 8.71"]}, "run_times": ["r²SCAN+rVV10 relaxation of the starting surface in our DFT code, with other functionals' single points (60 atoms): 1,754 s on 16 vCPUs (AMD EPYC).", "r²SCAN+rVV10 relaxations of a gas in our DFT code, with other functionals' single points, 3 runs (1 to 2 atoms): 29 to 565 s each on 8 vCPUs (AMD EPYC).", "relaxations with the treatment undone, on the learned potential PET-MAD-S (1.6): 24 s on 32 vCPUs (AMD EPYC).", "r²SCAN+rVV10 relaxations of the surfaces that products leave behind, in our DFT code, with other functionals' single points, 2 runs (59 to 77 atoms): 633 to 1,784 s each on 32 vCPUs (AMD EPYC).", "basin hopping on the learned potentials PET-MAD-XS and PET-MAD-S (1.6), 2 runs (78 atoms): 2,002 to 2,076 s each on 16 vCPUs (AMD EPYC, Intel Xeon).", "r²SCAN+rVV10 relaxations of a coverage's candidates in our DFT code, with other functionals' single points (78 atoms): 4,477 s on 32 vCPUs (AMD EPYC).", "relaxations with a learned potential, and not DFT (78 atoms): 3 s on one shared H100."]}